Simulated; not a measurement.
{"formula": "RbOH", "space_group": "Cmc2_1", "property": "refractive index and optical absorption", "method": {"name": "r²SCAN by independent particles, moved to HSE06's gap, without excitons, local fields, phonons or spin–orbit coupling", "program": "dft", "known_error": "In our tests on 54 crystals with direct gaps over 1.2 eV, it missed the refractive index measured below the gap by 3% on average, while Abbe numbers were about a quarter too high, and absorption near the edge was often only half the measured."}, "notes": ["The remaining notes are on the crystal's structure and ground state.", "The gap in r²SCAN is typically 20 to 30% too narrow, by our tests."], "values": {"refractive_index_at_long_wavelengths": 1.57, "electronic_permittivity": 2.46, "refractive_index_at_589_nm": 1.58, "refractive_index_at_589_nm_by_polarisation": {"along a": 1.58, "along b": 1.59, "along c": 1.58}, "birefringence_at_long_wavelengths": 0.014, "birefringence_at_589_nm": 0.013, "abbe_number": 54, "onset_of_direct_absorption_at_1_per_μm_eV": 5.59, "onset_above_band_gap_eV": 0.27, "onset_of_direct_absorption_at_10_per_μm_eV": 6.74, "direct_absorption_at_589_nm_per_μm": 0, "efficiency_of_an_ideal_solar_cell_0.5_μm_thick_by_direct_absorption_percent": 0.0}, "structure": {"cell": {"a": 4.121, "b": 10.845, "c": 4.217}, "sites": [["Rb", "4a", 0, 0.1381, 0], ["O", "4a", 0, 0.3995, 0.0232], ["H", "4a", 0, 0.4656, 0.8678]], "relaxed_in": "r²SCAN", "starting_structure": "a calculated one from the Materials Project"}, "ground_state": {"method": "r²SCAN", "program": "dft", "energy_above_hull_meV_per_atom": 0, "magnetic_order": "none"}, "notes_on_the_results": {"notes": ["Every transition is moved up by 0.99 eV, which makes the least direct gap 5.32 eV, as in HSE06. That is also its band gap.", "The transition across r²SCAN's least direct gap, at Γ, is forbidden or nearly so: its Kane energy 2|p|²/m is under 0.01 eV. The first transition at that point whose mean Kane energy is 1 eV or more lies 0.17 eV higher.", "Some polarisation reaches 1 per μm at 5.51 eV, and at 5.72 eV all of them do, a spread of 0.21 eV. By axis, it is first reached at 5.72 eV along a, 5.67 eV along b and 5.51 eV along c.", "Up to 12 eV, the mean ε₂, smoothed, has peaks of 2.1 at 8.1 eV and 2.7 at 9.2 eV.", "The onsets share the error of HSE06's gap. In our tests on crystals other than halides to which it gave 4 to 6 eV, HSE06 missed 14 measured band gaps by 0.4 eV on average, nearly always too narrow, and 28 edges of absorption by as much, either way."]}, "run_times": {"this_property": ["HSE06 single point with band energies (6 atoms, 75 k-points, bands at 7 k-points): 8 s on 16 vCPUs (Intel Xeon).", "r²SCAN single point with independent-particle optics, 2 runs (6 atoms, 200 k-points): 7 s (1 k-point for the optics, 12 empty bands) and 29 s (21 empty bands) on 4 vCPUs (AMD EPYC).", "Together these used 4.5 vCPU-minutes."]}}